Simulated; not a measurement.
{"formula": "RbFeCrF6", "space_group": "C2", "property": "electric field gradients and quadrupole couplings", "method": {"name": "r²SCAN+U (U = 2.5 eV on Fe and 1 eV on Cr)", "program": "dft", "known_error": "In our tests on 74 crystals, none a known magnet or with a U, 83 quadrupole couplings lay typically 10% from the measured ones, but small ones can be far off, and in four salts with nearly degenerate d orbitals Fe's Mössbauer splittings were mostly 1.6 to 3 times too large."}, "notes": ["The gradients are for atoms at rest. Vzz is the tensor's principal value of largest size. A coupling is the size of eQVzz/h, for the isotope's tabulated quadrupole moment Q (Stone, IAEA, INDC(NDS)-0833, 2021). A site's number counts its element's sites in the structure's order.", "The gradients are those of the magnetic state, whose order, uneven filling of the orbitals or slight distortion can give a site a gradient or an asymmetry that the structure's symmetry forbids. Where it makes a site's atoms differ, the largest is given. An NQR line leaves out the hyperfine field of that order, which would split it.", "The remaining notes are on the crystal's structure and ground state.", "The crystal's structure is within 0.1 Å of space group P312.", "In our tests on five chlorides and bromides, the gap in r²SCAN with a U was up to 1.5 eV too narrow. We have tested no fluoride, whose gap may be several eV too narrow.", "r²SCAN+U can choose the wrong magnetic order, or give one to a crystal that really has none.", "With a U, an order of the d orbitals can distort a crystal far more than it really does."], "caution": "Some of these results are doubtful; see the notes after them.", "structure": {"cell": {"a": 5.349, "b": 9.35, "c": 6.036, "beta": 90.08}, "sites": [["Rb", "2a", 0, 0, 0], ["Fe", "2b", 0, 0.6664, 0.5], ["Cr", "2b", 0, 0.334, 0.5], ["F", "4c", 0.1233, 0.4901, 0.3231], ["F", "4c", 0.1653, 0.1953, 0.3197], ["F", "4c", 0.1989, 0.8205, 0.3271]], "relaxed_in": "r²SCAN+U (U = 2.5 eV on Fe and 1 eV on Cr)", "starting_structure": "a calculated one from the Alexandria database"}, "values": {"sites": {"Rb": {"Vzz_1e21_V_per_m2": -5.09, "asymmetry": 0.1, "Vzz_axis": "along c", "isotope": "87Rb", "quadrupole_coupling_size_MHz": 16.4, "highest_NQR_line_MHz": 8.23}, "Fe": {"Vzz_1e21_V_per_m2": 18.8, "asymmetry": 0.43}, "Cr": {"Vzz_1e21_V_per_m2": 0.69, "asymmetry": 0.33, "isotope": "53Cr", "quadrupole_coupling_size_MHz": 2.52, "highest_NQR_line_MHz": 1.28}, "F1": {"Vzz_1e21_V_per_m2": 6.76, "asymmetry": 0.84}, "F2": {"Vzz_1e21_V_per_m2": 6.91, "asymmetry": 0.77}, "F3": {"Vzz_1e21_V_per_m2": 6.72, "asymmetry": 0.78}}}, "ground_state": {"method": "r²SCAN+U", "program": "dft", "energy_above_hull_meV_per_atom": 22, "magnetic_order": "ferromagnetic", "kind_of_order_is_decided_in_this_method": false}, "notes_on_the_results": {"notes": ["Where the asymmetry is near 1, Vzz's sign and axis say little.", "The remaining notes are on the crystal's structure and ground state.", "The crystal's relaxation began in space group P312 with 9 atoms in the primitive cell, and didn't keep that symmetry.", "The crystal lies 22 meV per atom above another structure of this formula, one built by analogy with a form of RbCoCrF₆, in space group Imma.", "The magnetic order is undecided, since the lowest states are too close to rank with confidence.", "The electrons with a U may settle in several states, and this is the lowest that a search found in this cell."]}, "run_times": {"this_property": ["r²SCAN+U single point with electric field gradients (9 atoms, 320 k-points, spin-polarised): 25 s on 16 vCPUs (Intel Xeon)."]}}